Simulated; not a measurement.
{"formula": "BaSn3S4", "space_group": "Pm", "property": "band gap", "method": {"name": "HSE06, without phonons or spin–orbit coupling, but for the values that name the coupling", "program": "dft", "known_error": "In our tests on 150 semiconductors to which it gave 1 to 4 eV, HSE06 missed the measured gap by 0.3 eV on average, and was up to about 1 eV too narrow in ionic ones."}, "notes": ["HSE06's band edges were sought on its k-mesh, at points where the ground state's bands lie at or near their edges, and where its own levels pointed to a narrower gap. So a place that symmetry doesn't fix is usually taken from those bands, and is only rough.", "The change that spin–orbit coupling makes to the gap is from HSE06 made self-consistent with it.", "In our tests on 16 gaps under 4 eV, HSE06 with the coupling was 0.2 eV narrower than measured on average, and it can be 1 eV narrower in an ionic crystal.", "Coordinates of k are in the reciprocal axes of the conventional cell."], "structure": {"cell": {"a": 4.485, "b": 4.088, "c": 11.506, "beta": 91.36}, "sites": [["Ba", "1a", 0, 0, 0], ["Sn", "1a", 0.2114, 0, 0.5109], ["Sn", "1b", 0.5421, 0.5, 0.7192], ["Sn", "1b", 0.7378, 0.5, 0.2432], ["S", "1a", 0.3734, 0, 0.2508], ["S", "1a", 0.92, 0, 0.7242], ["S", "1b", 0.4952, 0.5, 0.9392], ["S", "1b", 0.8496, 0.5, 0.4585]], "relaxed_in": "r²SCAN+rVV10", "starting_structure": "a calculated one from the Materials Project"}, "values": {"band_gap_eV": 1.26, "gap_type": "indirect, but nearly direct", "valence_top_at": "zone-boundary point k = (0.5, 0, 0)", "conduction_bottom_at": "near k = (0.47, 0, −0.26)", "least_direct_gap_eV": 1.27, "least_direct_gap_at": "near k = (0.47, 0, −0.22)", "band_gap_with_spin_orbit_eV": 1.21, "gap_type_with_spin_orbit": "direct, or nearly so", "least_direct_gap_with_spin_orbit_eV": 1.21}, "ground_state": {"method": "r²SCAN+rVV10", "program": "dft", "energy_above_hull_meV_per_atom": 43, "band_gap_eV": 1.01, "band_gap_with_spin_orbit_eV": 0.95, "magnetic_order": "none"}, "notes_on_the_results": {"notes": ["At their nearest, the two edges' k-points lie 0.15 Å⁻¹ apart."]}, "run_times": {"this_property": ["HSE06 single point with band energies, 2 runs (8 atoms): 10 s (18 k-points, bands at 3 k-points) and 27 s (72 k-points, bands at 6 k-points) on 16 vCPUs (AMD EPYC).", "HSE06+SOC single point with band energies (8 atoms, 18 k-points, bands at 3 k-points): 65 s on 16 vCPUs (AMD EPYC).", "Together these used 27 vCPU-minutes."]}}